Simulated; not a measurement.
{"material": "amorphous Hf₆₆Al₁₆Zr₁₂Lu₆ oxide", "family": "amorphous high-κ oxides", "design": {"base": "Hf", "second": "Zr", "second_percent": 12, "third": "Al", "third_percent": 16, "fourth": "Lu", "fourth_percent": 6, "nitrogen": 0}, "nominal_atomic_percent": {"Al": 5.54, "Hf": 22.84, "Lu": 2.08, "O": 65.4, "Zr": 4.15}, "method": "One cell of this glass, which learned potentials quenched from the melt and DFT then relaxed. One cell's values scatter about the glass's. Springs kept the hot anions from pairing. So fast a quench leaves more disorder than a real glass has, and the composition may really crystallise or unmix. VASP then calculated the cells in r²SCAN+rVV10 at one k-point, without spin. A cell counts as relaxed if no force is over 0.15 eV/Å. A learned potential proposes how the ions follow a strain or a field, and directions in which it slides are pinned. That can leave one cell's modulus a fifth too high. The moduli are Voigt's averages, an upper bound. Neighbours are counted within 1.32 times the cation's usual distance to its three nearest anions, and their means are over the cations. The mean bond length averages each kind of bond's median. The formation energy is from the elements' crystals and molecules, whose runs had their own cutoff and k-meshes, with no correction. The electrons' responses are plain r²SCAN's. The spectrum is of independent electrons on a finer mesh, with the empty bands raised by HSE06's shift. Tauc's line is fitted where α is 30,000 to 200,000 per cm, and no gap is given where it ends well below the cells' lowest transitions. The index is at 633 nm, from ε∞ in a finite field, with that spectrum's dispersion.", "check_against_measurements": {"summary": "Against measurements on dense films and bulk glasses of oxides and oxynitrides, this method's mean error, and its root-mean-square error in a change, were: density 1% low and 5% (45 cases); Young's modulus 18% low and 21% (29 cases); index 1% high and 3% (34 cases); dielectric constant κ 3% low and 37% (76 cases); Tauc gap 13% low and 23% (31 cases, and 1 with no value). Over amorphous materials of all sorts, they were 1% high and 2% for 50 bond lengths, and 1% high and 13% for 53 coordination numbers. No formation energy or thermal conductivity was compared.", "properties": {"density": {"bar": "met", "least_change_taken_as_resolved": "12%"}, "Young's modulus": {"bar": "missed, with an error in a change of 21% (23% among films), against a bar of 11% and 64% for predicting no change", "least_change_taken_as_resolved": "26%"}, "refractive index": {"bar": "missed, with an error in a change of 4.1% among films, against a bar of 3.5% and 19% for predicting no change", "least_change_taken_as_resolved": "7%"}, "dielectric constant κ": {"bar": "missed, with an error in a change of 37% (45% among films), against a bar of 15% and 90% for predicting no change", "least_change_taken_as_resolved": "57%"}, "Tauc gap": {"bar": "missed, with an error in a change of 23%, against a bar of 9% and 39% for predicting no change", "least_change_taken_as_resolved": "26%"}, "mean bond length": {"bar": "missed, with an error in a change of 2.7% among films, against a bar of 2% and 22% for predicting no change", "least_change_taken_as_resolved": "4%"}, "mean coordination number": {"bar": "missed, with an error in a change of 13% (15% among films), against a bar of 10% and 69% for predicting no change", "least_change_taken_as_resolved": "17%"}}}, "atoms_in_the_cell": {"Al": 6, "Hf": 23, "Lu": 2, "O": 66, "Zr": 4}, "density_g_per_cm3": 8.168, "youngs_modulus_gpa": 155.409, "mean_coordination": 6.057, "mean_bond_length_angstrom": 2.07, "formation_energy_ev_per_atom": -3.639, "bulk_modulus_gpa": 105.646, "shear_modulus_gpa": 61.925, "failures": [], "structure_from_the_learned_potential": {"cubic_cell_side_angstrom": 10.736, "positions_angstrom": {"Al": [[2.381, 0.788, 2.912], [6.062, 8.561, 1.979], [4.166, 8.015, 0.034], [8.504, 9.118, 5.975], [10.453, 0.315, 7.824], [4.41, 2.595, 9.063]], "Hf": [[2.138, 8.572, 2.078], [8.847, 5.946, 2.71], [1.375, 5.621, 0.367], [0.444, 2.304, 5.539], [0.006, 3.249, 2.647], [5.772, 0.037, 7.215], [0.484, 7.482, 5.095], [9.228, 8.231, 0.641], [10.617, 8.126, 8.48], [7.642, 2.736, 1.378], [2.784, 10.376, 5.609], [3.622, 3.21, 1.572], [3.29, 7.506, 7.3], [0.107, 0.627, 0.28], [2.549, 10.318, 8.911], [5.688, 4.199, 4.081], [5.608, 5.156, 7.485], [5.738, 0.449, 3.555], [6.195, 7.265, 4.842], [2.688, 4.332, 6.725], [8.872, 5.378, 6.133], [6.573, 8.113, 8.903], [1.128, 2.976, 9.147]], "Lu": [[7.981, 2.529, 8.78], [9.127, 10.198, 3.092]], "O": [[7.144, 1.47, 7.031], [2.35, 3.894, 10.579], [1.479, 0.438, 7.196], [4.509, 2.216, 0.034], [4.117, 1.213, 2.573], [5.82, 3.496, 8.577], [3.702, 9.797, 10.495], [2.758, 9.848, 3.641], [10.629, 6.953, 10.142], [6.026, 10.323, 1.685], [4.756, 0.22, 5.393], [8.808, 4.386, 7.897], [5.155, 7.072, 6.554], [1.767, 7.212, 3.51], [1.349, 10.524, 1.705], [7.652, 1.199, 2.866], [9.746, 1.269, 6.497], [2.198, 6.1, 5.87], [0.838, 3.492, 7.14], [6.882, 9.107, 6.983], [3.555, 5.545, 8.03], [7.011, 5.886, 3.473], [10.367, 6.775, 6.975], [1.963, 8.582, 5.958], [8.48, 6.297, 0.788], [0.071, 4.561, 9.761], [9.967, 6.011, 4.409], [8.722, 3.951, 2.686], [9.657, 9.521, 7.302], [6.271, 2.31, 4.579], [4.427, 0.896, 8.586], [10.1, 1.6, 3.862], [4.479, 4.087, 5.986], [5.876, 8.925, 3.812], [0.045, 8.13, 1.836], [8.631, 8.043, 9.36], [9.917, 2.2, 1.112], [3.823, 9.592, 7.329], [5.893, 3.538, 2.049], [10.003, 8.992, 4.708], [6.375, 10.149, 9.155], [4.233, 8.171, 1.845], [7.988, 8.324, 2.323], [2.897, 5.181, 1.805], [0.147, 5.135, 1.876], [1.835, 1.221, 9.979], [6.105, 8.093, 0.204], [2.966, 3.001, 8.222], [4.55, 7.639, 9.047], [1.219, 3.895, 4.373], [10.124, 1.651, 9.088], [8.054, 7.367, 5.644], [9.274, 3.554, 5.354], [1.91, 8.293, 8.574], [7.033, 6.136, 8.583], [7.134, 1.532, 10.574], [0.327, 10.012, 9.369], [7.875, 10.478, 4.915], [6.854, 4.991, 5.862], [3.824, 3.65, 3.568], [1.793, 2.339, 2.085], [4.615, 6.07, 4.136], [1.974, 1.268, 4.672], [2.437, 7.387, 0.351], [9.292, 10.245, 0.863], [8.114, 3.918, 10.48]], "Zr": [[5.444, 0.333, 10.665], [8.173, 1.807, 5.132], [8.914, 5.517, 9.643], [2.757, 5.41, 3.782]]}}, "structure_relaxed_by_dft": {"cubic_cell_side_angstrom": 10.707, "positions_angstrom": {"Al": [[2.357, 0.827, 2.908], [6.05, 8.526, 1.981], [4.154, 7.982, 0.047], [8.49, 9.085, 5.942], [10.412, 0.304, 7.833], [4.382, 2.58, 9.034]], "Hf": [[2.121, 8.584, 2.073], [8.794, 6.002, 2.715], [1.388, 5.61, 0.374], [0.428, 2.254, 5.58], [10.691, 3.274, 2.718], [5.732, 0.02, 7.178], [0.497, 7.435, 5.094], [9.179, 8.215, 0.613], [10.595, 8.101, 8.46], [7.64, 2.736, 1.369], [2.778, 10.354, 5.585], [3.634, 3.209, 1.552], [3.27, 7.465, 7.272], [0.079, 0.655, 0.278], [2.549, 10.29, 8.891], [5.667, 4.196, 4.07], [5.572, 5.109, 7.456], [5.716, 0.454, 3.529], [6.171, 7.254, 4.855], [2.66, 4.284, 6.635], [8.862, 5.345, 6.106], [6.533, 8.058, 8.837], [1.146, 2.976, 9.126]], "Lu": [[7.969, 2.505, 8.722], [9.195, 10.187, 3.065]], "O": [[7.07, 1.477, 6.983], [2.388, 3.894, 10.523], [1.443, 0.465, 7.167], [4.496, 2.183, 0.025], [4.09, 1.227, 2.553], [5.805, 3.468, 8.571], [3.68, 9.757, 10.476], [2.766, 9.839, 3.62], [10.605, 6.954, 10.131], [6.012, 10.29, 1.683], [4.741, 0.23, 5.363], [8.809, 4.346, 7.851], [5.17, 7.06, 6.598], [1.758, 7.221, 3.488], [1.28, 10.539, 1.746], [7.641, 1.203, 2.849], [9.66, 1.293, 6.559], [2.202, 6.099, 5.841], [0.811, 3.488, 7.142], [6.858, 9.067, 6.918], [3.525, 5.497, 7.97], [6.958, 5.894, 3.459], [10.354, 6.736, 6.961], [1.948, 8.572, 5.944], [8.483, 6.263, 0.778], [0.083, 4.554, 9.762], [9.959, 5.969, 4.389], [8.685, 3.989, 2.669], [9.62, 9.49, 7.29], [6.241, 2.309, 4.539], [4.401, 0.88, 8.561], [10.084, 1.553, 3.885], [4.491, 4.028, 5.975], [5.86, 8.909, 3.815], [0.006, 8.169, 1.858], [8.596, 7.998, 9.312], [9.884, 2.213, 1.165], [3.815, 9.558, 7.302], [5.877, 3.531, 2.034], [9.992, 8.954, 4.709], [6.339, 10.094, 9.096], [4.234, 8.134, 1.849], [7.97, 8.268, 2.328], [2.959, 5.199, 1.755], [0.22, 5.132, 1.927], [1.836, 1.221, 9.966], [6.114, 8.082, 0.192], [2.96, 2.976, 8.152], [4.522, 7.582, 9.04], [1.256, 3.879, 4.452], [10.097, 1.648, 9.102], [8.057, 7.327, 5.617], [9.291, 3.523, 5.292], [1.913, 8.267, 8.546], [7.022, 6.087, 8.542], [7.13, 1.508, 10.537], [0.331, 9.985, 9.342], [7.882, 10.446, 4.883], [6.84, 4.969, 5.834], [3.805, 3.656, 3.556], [1.777, 2.39, 2.102], [4.58, 6.065, 4.182], [1.965, 1.269, 4.661], [2.409, 7.394, 0.362], [9.239, 10.229, 0.818], [8.096, 3.898, 10.437]], "Zr": [[5.45, 0.322, 10.628], [8.133, 1.791, 5.113], [8.891, 5.496, 9.604], [2.737, 5.404, 3.73]]}}, "run_times": ["melt and quench on the learned potential PET-MAD-S 1.6 (with VASP's single points, to correct its pressure), 6 runs (99 to 101 atoms): 4,344 to 6,526 s each on 4 vCPUs (AMD EPYC, Intel Xeon).", "r²SCAN+rVV10 relaxation in VASP, 6 runs (99 to 101 atoms): 496 to 7,147 s each on 16 vCPUs (AMD EPYC, Intel Xeon).", "r²SCAN response to a field in VASP, 3 runs (99 to 101 atoms): 2,270 to 3,208 s each on 16 vCPUs (AMD EPYC).", "r²SCAN+rVV10 force constants in VASP, 3 runs (99 to 101 atoms): 849 to 1,330 s each on 16 vCPUs (AMD EPYC).", "r²SCAN+rVV10 elastic constants in VASP, 5 runs (99 to 101 atoms): 941 to 1,805 s each on 16 vCPUs (AMD EPYC, Intel Xeon).", "HSE06 levels in VASP, 3 runs (99 to 101 atoms): 314 to 526 s each on 16 vCPUs (AMD EPYC).", "r²SCAN optical spectrum in VASP, 3 runs (99 to 101 atoms): 958 to 1,015 s each on 16 vCPUs (AMD EPYC)."]}